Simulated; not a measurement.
{"formula": "Rb2Sc2PaTe6", "space_group": "C2/m", "property": "refractive index and optical absorption", "method": {"name": "r²SCAN+rVV10 by independent particles, moved to HSE06's gap, without excitons, local fields, phonons or spin–orbit coupling", "program": "dft", "known_error": "We have no test on magnets, and in our tests on 54 other crystals with direct gaps over 1.2 eV, it missed the refractive index measured below the gap by 3% on average."}, "notes": ["Spin–orbit coupling, which is left out, splits a partly filled f shell, and may change the gap and this spectrum markedly.", "The onsets share the error of HSE06's gap. We have no test on such magnets, and in our tests on four magnetic dioxides of actinides HSE06 missed the measured gap by 0.3 eV on average.", "Coordinates of k are in the reciprocal axes of the conventional cell.", "The remaining notes are on the crystal's structure and ground state.", "Few compounds of Pa have been made, so a missing competing phase is likelier than usual.", "A partly filled 5f shell has several states in r²SCAN, and a calculation can end in one that is up to 0.1 eV per atom above the lowest, with another gap and another ranking of the magnetic orders.", "With moments on an open 5f shell, the gap in r²SCAN+rVV10 was typically one to two thirds of HSE06's in our tests, both without spin–orbit coupling, which may narrow them.", "With spin–orbit coupling a gap in r²SCAN+rVV10 is usually too narrow, so it needn't be nearer the real one than the gap without.", "r²SCAN+rVV10 can choose the wrong magnetic order, or give one to a crystal that really has none."], "caution": "Some of these results are doubtful; see the notes after them.", "structure": {"cell": {"a": 7.421, "b": 12.916, "c": 8.947, "beta": 105.58}, "sites": [["Rb", "4g", 0, 0.1621, 0], ["Sc", "4h", 0, 0.3325, 0.5], ["Pa", "2c", 0, 0, 0.5], ["Te", "4i", 0.2863, 0, 0.3049], ["Te", "8j", 0.2373, 0.172, 0.6953]], "relaxed_in": "r²SCAN+rVV10", "starting_structure": "a calculated one from the Alexandria database"}, "values": {"refractive_index_at_long_wavelengths": 2.4, "electronic_permittivity": 5.78, "refractive_index_at_589_nm": 2.67, "refractive_index_at_589_nm_by_polarisation": {"perpendicular to the ab plane": 2.36, "along b": 2.81, "along a": 2.81}, "birefringence_at_long_wavelengths": 0.245, "birefringence_at_589_nm": 0.448, "abbe_number": null, "onset_of_direct_absorption_at_1_per_μm_eV": 2.07, "onset_above_band_gap_eV": 0.38, "onset_of_direct_absorption_at_10_per_μm_eV": 3.44, "direct_absorption_at_589_nm_per_μm": 1.7, "efficiency_of_an_ideal_solar_cell_0.5_μm_thick_by_direct_absorption_percent": 11.9}, "ground_state": {"method": "r²SCAN+rVV10", "program": "dft", "energy_above_hull_meV_per_atom": 3, "magnetic_order": "ferromagnetic", "kind_of_order_is_decided_in_this_method": false}, "notes_on_the_results": {"notes": ["Every transition is moved up by 1.46 eV, which makes the least direct gap 2.04 eV, as in HSE06. The band gap in HSE06 is 1.69 eV, and without a phonon or the flip of a spin nothing is absorbed between the two.", "The transition across r²SCAN+rVV10's least direct gap, at the zone-boundary point k = (0.5, 0.5, −0.5), is weak: its Kane energy 2|p|²/m is 0.02 eV, as a mean over polarisations. The first transition at that point whose mean Kane energy is 1 eV or more lies 1.59 eV higher.", "Some polarisation reaches 1 per μm at 2.05 eV, but from 3.01 to 3.34 eV none does, and only at 3.50 eV do they all. The first polarisation lies along b and the last perpendicular to the ab plane, 90° apart. In between, the strongest absorption falls back to 0.08 per μm, at 3.12 eV.", "Up to 9 eV, the mean ε₂, smoothed by 0.1 eV, has peaks of 0.51 at 2.2 eV, 10 at 3.8 eV, 7.5 at 5.7 eV and 6.9 at 7.9 eV.", "Light of 589 nm lies above the direct gap, so the index there is the real part of a complex one, which we haven't tested and which can change fast with the wavelength. The mean index rises by 0.0790 from 656 to 486 nm, for an Abbe number of 21.1, which doesn't count, since the crystal absorbs at or near those wavelengths.", "Sunlight (AM1.5G) offers 22.8 mA/cm² above the band gap of 1.69 eV, of which a film 500 nm thick on a mirror, with no reflection at its front, absorbs 9.5 by direct transitions. With only the radiative loss of a perfect absorber with that gap, a film's efficiency would be 11.9%. That is as uncertain as the absorption near the edge.", "The shift exceeds the gap that it corrects, so the strength of the absorption near the edge is uncertain. Where that absorption is strong, the index is uncertain too, even at long wavelengths. In a magnet one shift for all transitions is crude, and those within an ion's own shell, which colour many such crystals, are missing. With Pa, spin–orbit coupling could lower the edge by anything from almost nothing to about 1.2 eV, and no value from this spectrum is corrected for that. If p, d or f levels of Pa and Te form a band edge, spin–orbit coupling mixes them, which can brighten a weak or forbidden transition, though not one that parity forbids, and can shrink the spread between polarisations. r²SCAN+rVV10 misplaces the f levels of Pa, so the transitions from or to them are unreliable.", "A weaker band lies below the main absorption, and the onset at 1 per μm may be either's.", "The remaining notes are on the crystal's structure and ground state.", "The ground state's moments on protactinium are the spins alone, without the orbital moments that spin–orbit coupling brings. The real moments on protactinium, and their order, may be quite different, or they may vanish.", "The magnetic order is undecided, since the lowest states are too close to rank with confidence."]}, "run_times": {"this_property": ["HSE06 single point with band energies, 2 runs (11 atoms, 3×3×3 k-mesh, bands at 6 k-points, spin-polarised): 5.1 to 10 min each on 16 vCPUs.", "PBEsol+U single point, 2 runs (11 atoms, 8 k-points, spin-polarised): 22 s to 1.7 min each on 4 vCPUs (Intel Xeon).", "PBEsol+U search for the lowest filling of the orbitals (11 atoms, 8 k-points, spin-polarised, light settings): 60 s on 4 vCPUs (Intel Xeon).", "r²SCAN+rVV10 single point with independent-particle optics, 2 runs (11 atoms, 100 k-points, spin-polarised): 54 s (1 k-point for the optics, 42 empty bands) and 11 min (92 empty bands, k·p interpolation between the k-points) on 16 vCPUs (AMD EPYC).", "Together these used 7.4 vCPU-hours."]}}